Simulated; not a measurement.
{"formula": "NH4MgPO4·6H2O", "space_group": "Pmn2_1", "property": "Bader charges", "method": {"name": "r²SCAN+rVV10, with Bader's analysis of the density", "program": "our DFT code", "known_error": "In our tests on over 100 crystals, our DFT code's and VASP's mean charges of an element differed by 0.01 e in the median, and by about 0.3 e at most, in perchlorates, where our DFT code's match a calculation with all the electrons."}, "notes": ["Sites are numbered by element in the order of the structure's list, and are given only where an element's atoms differ by 0.05 e or more.", "A Bader charge is not an oxidation state: in a salt it's usually smaller, and in an alloy it also counts how the atoms share the space.", "Our own script averages the atoms' charges, and gives any maximum of the density on a bond between two like atoms of a non-metal or metalloid to those atoms.", "The remaining notes are on the crystal's structure and ground state.", "In a crystal of molecules, the gap in r²SCAN+rVV10 was typically 35 to 45% narrower than by G₀W₀ in our tests."], "structure": {"cell": {"a": 6.902, "b": 6.049, "c": 11.128}, "sites": [["N", "2a", 0, 0.1217, 0.0003], ["H", "2a", 0, 0.1449, 0.0915], ["H", "2a", 0, 0.2709, 0.9529], ["H", "2a", 0, 0.678, 0.3959], ["H", "2a", 0, 0.7769, 0.5278], ["H", "4b", 0.1205, 0.0275, 0.9803], ["H", "4b", 0.1169, 0.5084, 0.2412], ["H", "4b", 0.1808, 0.877, 0.7166], ["H", "4b", 0.1798, 0.6673, 0.9331], ["H", "4b", 0.202, 0.2953, 0.5544], ["H", "4b", 0.2512, 0.1245, 0.7298], ["Mg", "2a", 0, 0.1289, 0.3613], ["P", "2a", 0, 0.499, 0.733], ["O", "2a", 0, 0.4469, 0.2819], ["O", "2a", 0, 0.5198, 0.8714], ["O", "2a", 0, 0.7314, 0.6752], ["O", "2a", 0, 0.8163, 0.4412], ["O", "4b", 0.1839, 0.3755, 0.6918], ["O", "4b", 0.2062, 0.0304, 0.2411], ["O", "4b", 0.2224, 0.235, 0.4718]], "relaxed_in": "r²SCAN+rVV10", "starting_structure": "a measured one from the Crystallography Open Database"}, "values": {"mean_charges_e": {"N": -1.2, "H": 0.61, "Mg": 1.78, "P": 3.86, "O": -1.42}, "charges_of_unlike_sites_e": {"H1": 0.49, "H2": 0.53, "H3": 0.63, "H4": 0.65, "H5": 0.5, "H6": 0.64, "H7": 0.65, "H8": 0.64, "H9": 0.65, "H10": 0.64, "O1": -1.34, "O2": -1.54, "O3": -1.53, "O4": -1.33, "O5": -1.54, "O6": -1.35, "O7": -1.34}, "mean_basin_volumes_Å3": {"N": 17.2, "H": 1.8, "Mg": 4.6, "P": 2.8, "O": 17.4}}, "ground_state": {"method": "r²SCAN+rVV10", "program": "our DFT code", "energy_above_hull_meV_per_atom": 0, "magnetic_order": "none"}, "run_times": {"this_property": ["Our DFT code, r²SCAN+rVV10 single point with Bader charges (58 atoms, 90 k-points): 28 s on 16 vCPUs (AMD EPYC)."]}}